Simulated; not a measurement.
{"formula": "HfPd3", "space_group": "P6_3/mmc", "property": "relaxed structure and ground state", "method": {"name": "PBE0", "program": "dft", "in_general": "The crystal is relaxed with density functional theory in a plane-wave PAW code, using PBE0, a hybrid functional with a quarter of exact exchange, with spin. DFT starts from a learned potential's guess (PET-MAD or PET-OMat) where that lies near the starting structure, and from the starting structure too where the guess goes far. A few collinear magnetic orders are tried wherever a moment survives, and the relaxation keeps the starting symmetry unless such an order lowers it. All this is at 0 K, for perfectly ordered crystals, without zero-point energy, spin–orbit coupling, a Hubbard U or long-range dispersion forces. Here r²SCAN relaxes each crystal first and searches its magnetic orders. PBE0 then relaxes it again on a coarser k-mesh, and its energy is corrected to the usual mesh by the change that r²SCAN shows between the two. In HSE06, where we tested it, that leaves an error of about 2 meV per atom in an insulator, and up to 20 in a metal. Where both functionals give a crystal no moments and a gap of over 0.15 eV, and r²SCAN shows that the coarser mesh displaces its structure, that is corrected in the same way."}, "notes": ["PBE0 began from r²SCAN's result, and ran on a coarser k-mesh. Its energy is corrected to the usual mesh by the change that r²SCAN shows between the two, which in a metal leaves it uncertain by 5 to 20 meV per atom."], "structure": {"cell": {"a": 5.621, "c": 9.237}, "sites": [["Hf", "2a", 0, 0, 0], ["Hf", "2c", "1/3", "2/3", 0.25], ["Pd", "6g", 0.5, 0, 0], ["Pd", "6h", 0.8308, 0.6616, 0.25]], "relaxed_in": "PBE0", "starting_structure": "a measured one from the Crystallography Open Database", "before_relaxation": {"space_group": "P6_3/mmc", "cell": {"a": 5.595, "c": 9.192}, "sites": [["Hf", "2a", 0, 0, 0], ["Hf", "2c", "1/3", "2/3", 0.25], ["Pd", "6g", 0.5, 0, 0], ["Pd", "6h", 0.833, 0.666, 0.25]]}}, "values": {"volume_Å3_per_atom": 15.8, "density_g_per_cm3": 13.08, "formation_energy_eV_per_atom": -1.031, "band_gap_eV": 0.0, "magnetic_order": "none"}, "measured": ["Measured at an unlisted temperature: a = 5.595 Å and c = 9.192 Å (Transactions of the Metallurgical Society of AIME 215, 976, 1959; COD 1523506). The relaxed volume is 1.4% larger. In the measured cell, the relaxed fractional coordinates put every atom within 0.03 Å of its measured place."], "notes_on_the_results": {"notes": ["Relaxed HfPd₃: space group P6_3/mmc, 16 atoms in the primitive cell, 15.80 Å³ per atom, 13.08 g/cm³", "Neighbours: Hf1 has 12 Pd (6 at 2.81 and 6 at 2.84 Å) [cuboctahedron]. Hf2 has 12 Pd (6 at 2.81 and 6 at 2.82 Å) [anticuboctahedron]. Pd1 has 8 Pd (4 at 2.81 and 4 at 2.82 Å) and 4 Hf (2 at 2.81 and 2 at 2.82 Å) [cuboctahedron]. Pd2 has 8 Pd (2 at 2.77, 4 at 2.82 and 2 at 2.85 Å) and 4 Hf (2 at 2.81 and 2 at 2.84 Å) [anticuboctahedron]. The shortest Hf–Hf distance is 3.98 Å.", "Formation energy: −1.031 eV per atom, from hcp Hf (space group P6_3/mmc) and fcc Pd (space group Fm-3m, ferromagnetic in the lowest state that our search found in PBE0, unlike the real metal).", "Magnetism: no moments. No lower state with moments came from a search in r²SCAN, or from a start with high spins in PBE0.", "r²SCAN had relaxed the crystal to 15.78 Å³ per atom.", "Band gap (PBE0): none, so it is a metal."]}, "run_times": {"this_calculation": ["r²SCAN single point, 7 runs (16 atoms): from 12 s (196 k-points, light settings) to 40 s (486 k-points) on 4 vCPUs, summing to 2.8 min.", "r²SCAN relaxation (16 atoms, 196 k-points, 5 steps): 11 s on 16 vCPUs (AMD EPYC).", "PBE0 single point, 3 runs (16 atoms, 75 k-points): from 1.9 min to 3.9 min (spin-polarised) on 32 vCPUs, summing to 8.6 min.", "PBE0 relaxation (16 atoms, 75 k-points, 4 steps): 6.2 min on 32 vCPUs (AMD EPYC).", "Together these used 8.1 vCPU-hours."]}}